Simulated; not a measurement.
{"formula": "YN", "space_group": "Fm-3m", "property": "an insulator's quasiparticle gap, as photoemission measures it", "method": {"name": "G₀W₀, starting from the crystal as relaxed in r²SCAN", "program": "dft", "settings": {"start": "HSE06"}, "as_run": ["G₀W₀ from HSE06, by the DFT code, on the structure that r²SCAN relaxed in the DFT code, with the screening's full dependence on frequency and without spin–orbit coupling or phonons."], "by_quantity": ["band gap, least direct gap: G₀W₀ from HSE06"], "in_general": "One step of many-body perturbation theory corrects a starting functional's band edges for screened exchange and correlation. Excitons, phonons and spin–orbit coupling, which usually lower absorption edges, are left out. Started from r²SCAN it averaged 0.1 eV above 24 simple solids' measured gaps, and started from HSE06 0.3, scattering by 0.2. From r²SCAN, shallow filled d levels left gaps too narrow, by 1.4 eV in CuCl and 0.5 in ZnO, probably partly because our basis is incomplete. The DFT code calculates the quasiparticle levels. Our own scripts extrapolate them in plane waves and k-points, interpolate the corrections onto the crystal's denser bands, and for heavy atoms may estimate spin–orbit coupling from its effect in r²SCAN."}, "notes": ["G₀W₀ from HSE06, by the DFT code, on the structure that r²SCAN relaxed in the DFT code, with the screening's full dependence on frequency and without spin–orbit coupling or phonons."], "values": {"band_gap_by_G₀W₀_from_HSE06_in_eV": 1.42, "least_direct_gap_by_G₀W₀_from_HSE06_in_eV": 1.89, "excess_of_the_least_direct_gap_over_the_band_gap_by_G₀W₀_from_HSE06_in_eV": 0.47}, "structure": {"cell": {"a": 4.896}, "sites": [["Y", "4a", 0, 0, 0], ["N", "4b", 0.5, 0.5, 0.5]], "relaxed_in": "r²SCAN", "starting_structure": "a measured one from the Crystallography Open Database"}, "notes_on_the_results": {"notes": ["Band gap by G₀W₀: 1.42 eV, indirect, from Γ to X. The least direct gap is 1.89 eV, at X.", "In HSE06, G₀W₀'s two edge states lie 1.10 eV apart. With bare exact exchange in place of HSE06's exchange and correlation they would lie 7.5 eV apart, so screening takes back 6.1 eV. The quasiparticles' weights Z are 0.77 at the top and 0.82 at the bottom.", "Convergence: 512 k-points, with the screening and the empty bands cut off at 100 eV, give an unconverged 0.97 eV. Extrapolating the mesh, from 216 and 512 points, changes that by +0.03 eV. Extrapolating the basis, by runs with harder PAW files and cutoffs of up to 600 eV on a coarser mesh, from r²SCAN, changes it by +0.42 eV. The numerical error is about ±0.06 eV, mostly from the basis.", "Spin–orbit coupling changes r²SCAN's gap by under 0.02 eV."], "on_the_method": {"caveats": ["The numerical error is about ±0.06 eV, mostly from the basis."], "uncertainty_of_the_calculation": {"band gap": "0.06 eV"}}}, "run_times": {"this_calculation": ["G₀W₀@HSE06 quasiparticle energies with their ground state, 2 runs (2 atoms, 75 bands, 100 eV screening cutoff): 30 s (6×6×6 k-mesh) and 83 s (8×8×8 k-mesh) on 4 vCPUs (AMD EPYC).", "G₀W₀@r²SCAN quasiparticle energies with their ground state, 4 runs (2 atoms, 16 k-points): from 2 s (75 bands, 100 eV screening cutoff) to 37 s (987 bands, 600 eV screening cutoff) on 4 vCPUs (AMD EPYC), summing to 54 s.", "r²SCAN single point with band energies (2 atoms, 9×9×9 k-mesh, bands at 13 k-points): 1 s on 4 vCPUs (AMD EPYC).", "r²SCAN+SOC single point with band energies (2 atoms, 8×8×8 k-mesh, with a search for the band edges over many further k-points): 4 s on 4 vCPUs (AMD EPYC).", "Together these used 11 vCPU-minutes."]}}